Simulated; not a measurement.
{"formula": "C16H14AuI3N2S4", "space_group": "P2_1/m", "property": "electric field gradients and quadrupole couplings", "method": {"name": "r²SCAN+rVV10", "program": "dft", "known_error": "These runs use's own PAW data, which differ from the ground state's."}, "notes": ["The gradients are for atoms at rest. Vzz is the tensor's principal value of largest size. A coupling is the size of eQVzz/h, for the isotope's tabulated quadrupole moment Q (Stone, IAEA, INDC(NDS)-0833, 2021). A site's number counts its element's sites in the structure's order.", "Spin–orbit coupling is left out, which can move the gradients at and beside Au and I. In our tests it moved some heavy elements' by next to nothing, and Bi's in Bi₂Se₃ by over half.", "Our tests had no ²H, and no ¹⁴N in a molecule. Where water or a CH₃, NH₃ or NH₄ group turns, a measured coupling is an average, and can be far smaller.", "The remaining notes are on the crystal's structure and ground state.", "With spin–orbit coupling a gap in r²SCAN+rVV10 is usually too narrow, so it needn't be nearer the real one than the gap without."], "caution": "Some of these results are doubtful; see the notes after them.", "values": {"sites": {"N": {"Vzz_1e21_V_per_m2": -6.17, "asymmetry": 0.1, "isotope": "14N", "quadrupole_coupling_size_MHz": 3.05, "highest_NQR_line_MHz": 2.36}, "H1": {"Vzz_1e21_V_per_m2": 2.65, "asymmetry": 0.09, "isotope": "2H", "quadrupole_coupling_size_MHz": 0.183, "highest_NQR_line_MHz": 0.142}, "H2": {"Vzz_1e21_V_per_m2": 2.63, "asymmetry": 0.08, "isotope": "2H", "quadrupole_coupling_size_MHz": 0.182, "highest_NQR_line_MHz": 0.14}, "H3": {"Vzz_1e21_V_per_m2": 2.61, "asymmetry": 0.07, "isotope": "2H", "quadrupole_coupling_size_MHz": 0.18, "highest_NQR_line_MHz": 0.138}, "H4": {"Vzz_1e21_V_per_m2": 2.66, "asymmetry": 0.08, "isotope": "2H", "quadrupole_coupling_size_MHz": 0.184, "highest_NQR_line_MHz": 0.142}, "H5": {"Vzz_1e21_V_per_m2": 2.74, "asymmetry": 0.06, "isotope": "2H", "quadrupole_coupling_size_MHz": 0.189, "highest_NQR_line_MHz": 0.145}, "H6": {"Vzz_1e21_V_per_m2": 2.66, "asymmetry": 0.07, "isotope": "2H", "quadrupole_coupling_size_MHz": 0.184, "highest_NQR_line_MHz": 0.141}, "H7": {"Vzz_1e21_V_per_m2": 2.7, "asymmetry": 0.08, "isotope": "2H", "quadrupole_coupling_size_MHz": 0.187, "highest_NQR_line_MHz": 0.144}, "Au": {"Vzz_1e21_V_per_m2": -48.5, "asymmetry": 0.46, "Vzz_axis": "along b (towards a neighbouring S)", "isotope": "197Au", "quadrupole_coupling_size_MHz": 642, "highest_NQR_line_MHz": 332}, "C1": {"Vzz_1e21_V_per_m2": 3.99, "asymmetry": 0.03}, "C2": {"Vzz_1e21_V_per_m2": 1.33, "asymmetry": 0.92}, "C3": {"Vzz_1e21_V_per_m2": -2.77, "asymmetry": 0.15}, "C4": {"Vzz_1e21_V_per_m2": 2.64, "asymmetry": 0.4}, "C5": {"Vzz_1e21_V_per_m2": -2.39, "asymmetry": 0.05}, "C6": {"Vzz_1e21_V_per_m2": 3.33, "asymmetry": 0.1}, "C7": {"Vzz_1e21_V_per_m2": 2.94, "asymmetry": 0.33}, "C8": {"Vzz_1e21_V_per_m2": 2.97, "asymmetry": 0.07}, "S1": {"Vzz_1e21_V_per_m2": 18.3, "asymmetry": 0.29, "isotope": "33S", "quadrupole_coupling_size_MHz": 30.7, "highest_NQR_line_MHz": 15.6}, "S2": {"Vzz_1e21_V_per_m2": 18.5, "asymmetry": 0.73, "isotope": "33S", "quadrupole_coupling_size_MHz": 31.0, "highest_NQR_line_MHz": 16.8}, "I1": {"Vzz_1e21_V_per_m2": 135, "asymmetry": 0.05, "isotope": "127I", "quadrupole_coupling_size_MHz": 2239, "highest_NQR_line_MHz": 671}, "I2": {"Vzz_1e21_V_per_m2": 77.1, "asymmetry": 0.1, "isotope": "127I", "quadrupole_coupling_size_MHz": 1283, "highest_NQR_line_MHz": 384}, "I3": {"Vzz_1e21_V_per_m2": 62.1, "asymmetry": 0.03, "isotope": "127I", "quadrupole_coupling_size_MHz": 1033, "highest_NQR_line_MHz": 310}}}, "structure": {"cell": {"a": 7.079, "b": 18.299, "c": 8.866, "beta": 106.84}, "sites": [["N", "4f", 0.1354, 0.0272, 0.3607], ["H", "4f", 0.0682, 0.5838, 0.3258], ["H", "4f", 0.0956, 0.537, 0.1583], ["H", "4f", 0.1196, 0.0231, 0.7807], ["H", "4f", 0.2675, 0.5989, 0.5449], ["H", "4f", 0.3806, 0.5275, 0.0668], ["H", "4f", 0.4922, 0.5919, 0.8128], ["H", "4f", 0.4793, 0.6426, 0.2166], ["Au", "2e", 0.9693, 0.25, 0.1417], ["C", "4f", 0.0389, 0.533, 0.2599], ["C", "4f", 0.11, 0.0972, 0.3116], ["C", "4f", 0.2637, 0.0187, 0.5122], ["C", "4f", 0.32, 0.546, 0.5951], ["C", "4f", 0.3367, 0.086, 0.5805], ["C", "4f", 0.4485, 0.5417, 0.7466], ["C", "4f", 0.4658, 0.0903, 0.7317], ["C", "4f", 0.4798, 0.5255, 0.1857], ["S", "4f", 0.0349, 0.6236, 0.8675], ["S", "4f", 0.2423, 0.1571, 0.4514], ["I", "2e", 0.1158, 0.25, 0.7997], ["I", "2e", 0.4782, 0.25, 0.0606], ["I", "2e", 0.7458, 0.25, 0.5348]], "relaxed_in": "r²SCAN+rVV10", "starting_structure": "a measured one from the Crystallography Open Database"}, "ground_state": {"method": "r²SCAN+rVV10", "program": "dft", "energy_above_hull_meV_per_atom": 180, "magnetic_order": "none"}, "notes_on_the_results": {"notes": ["By Löwdin's projections in the DFT code, Au's d orbitals hold 9.68 electrons, and dxy + dx²−y² − (dxz + dyz)/2 − dz² is +0.24, with z along the axis of Vzz. These counts move charge from anions to cations, so they compare only between sites with like neighbours, and to about 0.03 electron. A positive imbalance makes Vzz more positive, but uneven p orbitals, which aren't counted, often outweigh it.", "The gradient at Au is less sure than the known error says. Those of linear gold(I) were 11 to 38% too small, and those of square-planar gold(III) up to 1.9 mm/s off, most of all where the measured one is near zero.", "Where the asymmetry is near 1, Vzz's sign and axis say little.", "The remaining notes are on the crystal's structure and ground state.", "The ground state's band edges weren't searched for again with spin–orbit coupling, so its gap with that may be too wide.", "In our tests on crystals of molecules, so narrow a gap in r²SCAN+rVV10 was typically 25 to 40% narrower than HSE06's."]}, "run_times": {"this_property": ["r²SCAN+rVV10 single point with electric field gradients (80 atoms, 48 k-points): 91 s on 4 vCPUs (Intel Xeon).", "r²SCAN+rVV10 single point (80 atoms, 48 k-points): 89 s on 16 vCPUs (Intel Xeon).", "Together these used 30 vCPU-minutes."]}}